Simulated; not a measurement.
{"material": "amorphous SiO₂/largely crystalline HfO₂ with an oxide layer of 75% Sr and 25% Y", "family": "dipole layers between amorphous silica and largely crystalline hafnia", "design": {"dopant": "Y", "codopant": "Sr", "share": 75}, "added_cations_1e14_per_cm2": {"Sr": 5.44, "Y": 1.81}, "method": "Learned potentials made this structure. NEP89 quenched the two films, and PET-MAD relaxed them, and then, with every mass set to 25 u, melted the middle of the stack at 5000 K, held it at 3200 K for 4.5 ps, cooled it to 1400 K in 9 ps and then to 100 K, and relaxed it. r²SCAN at 500 eV (PAW, Γ point, dipole correction) then relaxed it for up to 12 steps, towards 0.12 eV/Å. Atoms tagged 0 stayed where the potentials put them, and those tagged 2 moved as one body. The undoped stacks' and crystalline oxides' values were calculated beforehand in the DFT code, with the same PAW files. A threshold shift is the vacuum step of a blank, which is the same stack with a layer of HfO₂, less this stack's.", "check_against_measurements": "This method missed its check: for six elements, differences between mean shifts were 0.32 V off, where 0.25 was allowed and predicting no change gives 0.44. That supports a large change's direction, and not its size. The other quantities are unchecked. Measured with Sr alone, in other stacks: the most negative of five caps of unknown dose (Kirsch et al., Applied Physics Letters, 2008), whose shifts were 0.25 to 0.6 V in size (Sivasubramani et al., VLSI Symposium 2007). Measured with Y alone, in other stacks: −0.14 V for 0.1 nm of its oxide, and −0.22 V for 0.7 nm (Zheng et al., IEEE Transactions on Electron Devices, 2022).", "limits": "There is no silicon channel, gate metal or fixed charge, and the layer was put at the interface by hand. The potentials have no explicit long-range electrostatics. PET-MAD's energies favour large dipoles more than r²SCAN's do, so it probably exaggerates differences between layers. The slab's free faces can set its gap. The melt's height is fixed by an assumed volume for each oxide, which the added thickness mostly repeats.", "note": "This is one small glass. Its step scatters from glass to glass by 0.6 to 1.2 V, depending on the layer, so only the mean of many is a prediction. A state's shares are as the DFT code divides it among the atoms, and another division would give other shares.", "zero_of_the_shifts": "The blank only adds HfO₂ to HfO₂, which should shift nothing, yet its vacuum step lies 0.26 ± 0.05 V from that of the stack with no layer, for an unknown cause. So the zero of these shifts is unsure by about that much, and those from the blank were mostly more negative than the measured ones.", "threshold_shift_of_all_cells_V": {"mean": -1.021, "standard_error": 0.069, "cells": 126, "mean_from_the_stack_with_no_layer": -0.76}, "r2SCAN": {"vacuum_step_hafnia_less_silica_eV": -0.19, "slab_gap_eV": 3.904, "highest_filled_state_shares": {"O": 0.94, "Si": 0.0, "Hf": 0.06, "Sr": 0.01, "Y": 0.0}, "lowest_empty_state_shares": {"O": 0.68, "Si": 0.09, "Hf": 0.07, "Sr": 0.14, "Y": 0.02}, "threshold_shift_V": -1.105, "largest_force_left_eV_per_angstrom": 0.083, "dopants": {"Sr": {"effective_coordination_number": 4.67, "oxygen_bond_angstrom": 2.449, "share_of_its_oxygens_on_Si": 0.43, "share_of_its_oxygens_on_Hf": 0.67}, "Y": {"effective_coordination_number": 5.13, "oxygen_bond_angstrom": 2.227, "share_of_its_oxygens_on_Si": 0.55, "share_of_its_oxygens_on_Hf": 0.45}}, "Si_O_Si_bridges": 42, "oxygens_on_one_Si": 12, "O_O_bonds": 0}, "structure_from_the_learned_potentials": {"cell_angstrom": [10.5, 10.5, 29.0], "elements": "O O Si O O O O Si O O O Si O O O Si O Si Si O O O O O O O Si O Si Si O O O Si O O Si O Si O Si O O O O Si O O Si O Si O O O O Si O O Si O O Si Si O O Si Si O Si Si O O O O Hf O O O O O O O O O Hf Hf O Hf Hf O O Hf O Hf O O O Hf O Hf Hf O O O O O O Hf Hf O O O Hf Hf O O Hf O Hf O O Hf O O O Hf O O O O Hf Hf O Hf O O O Hf O O O O Hf Hf O Sr Y Sr O Sr Sr Y O O O O Sr Sr O O O", "tags": "10001001100001100100101100100110101011111001100111110011100001001111001122121112221222121112211211212121222122111212121122221221111222112111212111111111111111111", "positions_angstrom": [[6.268, 8.743, 9.816], [10.329, 9.98, 5.376], [3.38, 1.358, 6.079], [6.757, 5.049, 8.273], [0.773, 9.329, 9.838], [6.169, 8.656, 5.576], [4.841, 9.188, 7.758], [3.476, 8.604, 11.771], [5.668, 5.149, 10.831], [3.032, 5.545, 5.151], [8.821, 7.913, 5.452], [7.364, 7.682, 6.119], [7.902, 3.769, 6.304], [8.246, 7.277, 10.26], [2.339, 2.785, 9.663], [0.332, 0.782, 6.194], [10.494, 8.426, 7.484], [3.768, 2.351, 9.079], [10.331, 9.633, 8.574], [9.469, 2.91, 8.3], [9.018, 4.785, 10.308], [4.723, 3.605, 8.9], [4.813, 6.574, 8.751], [4.357, 1.398, 10.305], [10.488, 4.592, 6.596], [1.016, 7.548, 5.185], [10.04, 3.761, 9.584], [3.54, 8.05, 5.813], [9.413, 3.357, 6.74], [5.354, 5.756, 16.566], [2.24, 4.144, 12.048], [0.295, 0.471, 7.798], [0.106, 2.852, 10.839], [10.304, 8.426, 5.854], [4.732, 5.753, 15.084], [1.853, 0.997, 5.759], [0.46, 8.457, 11.176], [8.904, 6.048, 12.594], [3.781, 1.154, 11.802], [9.871, 7.386, 14.807], [1.728, 2.97, 11.15], [9.912, 2.078, 5.872], [6.963, 6.157, 5.816], [7.305, 7.775, 13.854], [0.748, 4.718, 9.049], [3.625, 4.202, 5.917], [1.872, 6.428, 7.316], [1.849, 8.602, 12.05], [7.73, 8.363, 9.196], [3.73, 8.43, 10.19], [5.464, 5.076, 9.277], [9.829, 9.141, 12.061], [3.558, 1.579, 7.686], [3.666, 2.724, 5.228], [4.536, 2.03, 12.947], [4.884, 8.173, 9.068], [3.995, 10.097, 12.187], [4.324, 0.111, 5.612], [2.386, 6.914, 5.833], [5.187, 4.408, 6.284], [7.48, 7.823, 7.719], [9.2, 6.226, 11.02], [4.714, 9.126, 6.157], [2.556, 3.998, 7.14], [0.197, 6.883, 10.888], [8.234, 5.072, 16.465], [8.592, 6.826, 14.05], [2.144, 1.476, 11.866], [6.7, 4.818, 6.662], [1.29, 4.928, 7.552], [8.999, 3.639, 16.463], [8.772, 9.619, 9.123], [6.403, 5.698, 23.785], [1.153, 8.452, 22.024], [1.414, 0.858, 16.06], [1.145, 5.725, 21.833], [1.663, 7.171, 18.34], [0.576, 1.988, 14.684], [7.993, 3.918, 18.716], [4.657, 8.454, 22.012], [4.656, 0.479, 21.827], [6.403, 0.448, 23.78], [5.946, 7.282, 16.806], [2.901, 5.7, 23.779], [9.906, 9.572, 22.322], [8.151, 1.735, 23.417], [4.326, 7.632, 19.151], [8.152, 6.984, 23.414], [1.155, 0.566, 19.587], [0.838, 4.494, 18.162], [6.621, 4.705, 16.686], [4.653, 1.737, 23.411], [4.652, 3.203, 22.022], [4.453, 0.634, 19.717], [6.296, 4.61, 20.281], [9.903, 8.137, 23.849], [2.84, 9.745, 20.089], [8.384, 0.232, 19.66], [6.401, 8.14, 23.836], [4.765, 5.789, 19.775], [4.653, 6.989, 23.406], [3.356, 8.329, 16.059], [6.401, 2.89, 23.846], [0.821, 1.849, 17.739], [1.149, 3.2, 22.021], [9.9, 5.695, 23.785], [8.159, 8.449, 22.024], [2.972, 8.614, 17.994], [9.898, 4.319, 22.314], [9.9, 2.888, 23.842], [6.674, 7.018, 19.65], [9.926, 4.406, 20.229], [8.201, 5.695, 19.7], [2.899, 4.32, 22.314], [10.026, 9.699, 20.107], [2.906, 8.139, 23.836], [4.931, 1.294, 14.815], [9.906, 0.447, 23.793], [9.873, 3.14, 18.491], [2.943, 4.881, 20.117], [2.9, 2.889, 23.841], [2.906, 9.572, 22.311], [8.158, 0.474, 21.836], [4.654, 5.724, 21.829], [9.814, 6.899, 19.738], [1.151, 1.736, 23.413], [2.907, 0.448, 23.778], [6.324, 2.289, 15.66], [4.691, 9.955, 18.063], [5.295, 2.157, 18.659], [6.819, 2.709, 17.585], [6.403, 4.321, 22.316], [8.149, 3.196, 22.022], [1.15, 6.986, 23.413], [1.407, 9.946, 17.779], [6.375, 10.019, 20.142], [8.15, 5.724, 21.832], [0.996, 5.801, 19.662], [2.789, 1.757, 19.706], [4.458, 5.211, 17.78], [1.148, 0.477, 21.832], [9.95, 1.695, 19.918], [6.409, 9.572, 22.311], [6.185, 8.557, 18.512], [0.998, 9.866, 14.825], [9.978, 8.162, 17.624], [5.215, 8.042, 14.792], [9.091, 3.208, 14.048], [5.72, 10.102, 14.427], [7.442, 9.816, 12.486], [1.67, 7.649, 14.474], [0.249, 0.459, 13.096], [8.623, 6.173, 17.531], [8.236, 1.449, 18.045], [8.156, 5.463, 14.882], [7.983, 9.319, 18.215], [4.402, 4.894, 12.72], [2.936, 3.344, 17.96], [3.302, 1.453, 15.932], [4.047, 7.561, 12.848], [8.774, 1.108, 13.088]]}, "structure_after_r2SCAN": {"cell_angstrom": [10.5, 10.5, 29.0], "elements": "O O Si O O O O Si O O O Si O O O Si O Si Si O O O O O O O Si O Si Si O O O Si O O Si O Si O Si O O O O Si O O Si O Si O O O O Si O O Si O O Si Si O O Si Si O Si Si O O O O Hf O O O O O O O O O Hf Hf O Hf Hf O O Hf O Hf O O O Hf O Hf Hf O O O O O O Hf Hf O O O Hf Hf O O Hf O Hf O O Hf O O O Hf O O O O Hf Hf O Hf O O O Hf O O O O Hf Hf O Sr Y Sr O Sr Sr Y O O O O Sr Sr O O O", "tags": "10001001100001100100101100100110101011111001100111110011100001001111001122121112221222121112211211212121222122111212121122221221111222112111212111111111111111111", "positions_angstrom": [[6.266, 8.752, 9.805], [10.329, 9.98, 5.376], [3.38, 1.358, 6.079], [6.757, 5.049, 8.273], [0.787, 9.343, 9.828], [6.169, 8.656, 5.576], [4.841, 9.188, 7.758], [3.472, 8.554, 11.736], [5.695, 5.161, 10.818], [3.032, 5.545, 5.151], [8.821, 7.913, 5.452], [7.364, 7.682, 6.119], [7.902, 3.769, 6.304], [8.203, 7.258, 10.25], [2.336, 2.779, 9.642], [0.332, 0.782, 6.194], [10.494, 8.426, 7.484], [3.769, 2.349, 9.078], [10.331, 9.633, 8.574], [9.469, 2.91, 8.3], [9.0, 4.774, 10.278], [4.723, 3.605, 8.9], [4.826, 6.571, 8.721], [4.357, 1.375, 10.274], [10.488, 4.592, 6.596], [1.016, 7.548, 5.185], [10.038, 3.756, 9.583], [3.54, 8.05, 5.813], [9.413, 3.357, 6.74], [5.373, 5.651, 16.474], [2.228, 4.141, 12.01], [0.295, 0.471, 7.798], [0.107, 2.827, 10.81], [10.304, 8.426, 5.854], [4.75, 5.656, 14.994], [1.853, 0.997, 5.759], [0.475, 8.391, 11.121], [8.986, 6.084, 12.552], [3.774, 1.123, 11.767], [9.846, 7.36, 14.839], [1.723, 2.954, 11.131], [9.912, 2.078, 5.872], [6.963, 6.157, 5.816], [7.303, 7.687, 13.84], [0.75, 4.706, 9.041], [3.625, 4.202, 5.917], [1.872, 6.428, 7.316], [1.856, 8.474, 11.997], [7.727, 8.36, 9.195], [3.723, 8.41, 10.15], [5.467, 5.077, 9.275], [9.838, 9.02, 12.026], [3.558, 1.579, 7.686], [3.666, 2.724, 5.228], [4.554, 1.994, 12.894], [4.893, 8.166, 9.059], [3.937, 10.064, 12.138], [4.324, 0.111, 5.612], [2.386, 6.914, 5.833], [5.187, 4.408, 6.284], [7.48, 7.823, 7.719], [9.204, 6.219, 10.975], [4.714, 9.126, 6.157], [2.556, 3.998, 7.14], [0.193, 6.85, 10.713], [8.251, 4.984, 16.382], [8.612, 6.77, 14.028], [2.146, 1.465, 11.833], [6.7, 4.818, 6.662], [1.29, 4.928, 7.552], [9.018, 3.555, 16.406], [8.774, 9.612, 9.118], [6.413, 5.577, 23.673], [1.163, 8.331, 21.912], [1.43, 0.758, 15.955], [1.155, 5.603, 21.721], [1.676, 7.059, 18.246], [0.46, 1.861, 14.636], [8.006, 3.802, 18.63], [4.667, 8.332, 21.9], [4.666, 0.357, 21.715], [6.413, 0.326, 23.668], [5.968, 7.17, 16.716], [2.911, 5.578, 23.666], [9.916, 9.45, 22.21], [8.161, 1.614, 23.305], [4.345, 7.52, 19.053], [8.162, 6.862, 23.302], [1.163, 0.45, 19.48], [0.85, 4.392, 18.035], [6.638, 4.597, 16.576], [4.663, 1.615, 23.299], [4.662, 3.081, 21.91], [4.47, 0.508, 19.606], [6.294, 4.478, 20.159], [9.913, 8.015, 23.737], [2.854, 9.623, 19.959], [8.399, 0.117, 19.552], [6.411, 8.018, 23.724], [4.778, 5.674, 19.68], [4.663, 6.867, 23.294], [3.363, 8.197, 15.979], [6.411, 2.768, 23.734], [0.845, 1.739, 17.646], [1.159, 3.078, 21.909], [9.91, 5.573, 23.673], [8.169, 8.327, 21.912], [2.978, 8.501, 17.916], [9.908, 4.197, 22.202], [9.91, 2.766, 23.73], [6.678, 6.897, 19.564], [9.949, 4.284, 20.113], [8.214, 5.587, 19.603], [2.909, 4.199, 22.202], [10.039, 9.579, 19.978], [2.916, 8.017, 23.723], [4.961, 1.234, 14.746], [9.916, 0.325, 23.681], [9.895, 3.03, 18.395], [2.952, 4.754, 20.004], [2.91, 2.767, 23.729], [2.916, 9.45, 22.198], [8.168, 0.352, 21.724], [4.664, 5.602, 21.717], [9.834, 6.774, 19.646], [1.161, 1.614, 23.301], [2.917, 0.326, 23.666], [6.434, 2.176, 15.527], [4.707, 9.835, 17.94], [5.306, 2.017, 18.519], [6.842, 2.61, 17.503], [6.413, 4.199, 22.204], [8.159, 3.074, 21.91], [1.16, 6.864, 23.301], [1.415, 9.834, 17.647], [6.38, 9.899, 20.033], [8.16, 5.602, 21.72], [1.018, 5.676, 19.555], [2.806, 1.628, 19.59], [4.468, 5.1, 17.674], [1.158, 0.356, 21.72], [9.957, 1.574, 19.814], [6.419, 9.45, 22.199], [6.197, 8.444, 18.434], [1.121, 9.787, 14.661], [9.985, 8.055, 17.544], [5.21, 7.969, 14.745], [8.821, 2.93, 14.099], [5.68, 10.031, 14.314], [7.417, 9.667, 12.419], [1.65, 7.518, 14.445], [0.242, 0.393, 13.008], [8.605, 6.086, 17.45], [8.244, 1.339, 17.93], [8.205, 5.363, 14.794], [7.988, 9.213, 18.114], [4.39, 4.867, 12.692], [2.95, 3.229, 17.867], [3.305, 1.425, 15.814], [4.088, 7.513, 12.781], [8.741, 0.94, 12.962]]}, "run_times": ["melt and quench of 2 cells with the learned potential PET-MAD, 64 runs (161 atoms): 2,506 to 7,075 s each on 4 vCPUs (AMD EPYC, Intel Xeon).", "r²SCAN relaxation, 128 runs (161 atoms): 135 to 1,122 s each on 16 vCPUs (AMD EPYC, Intel Xeon).", "HSE06 single point, 4 runs (161 atoms): 545 to 1,214 s each on 16 vCPUs (AMD EPYC, Intel Xeon)."]}